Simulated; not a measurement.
{"formula": "La5PtGe2", "space_group": "Pbam", "property": "electric field gradients and quadrupole couplings", "method": {"name": "r²SCAN", "program": "dft", "known_error": "These runs use's own PAW data, which differ from the ground state's."}, "notes": ["The gradients are for atoms at rest. Vzz is the tensor's principal value of largest size. A coupling is the size of eQVzz/h, for the isotope's tabulated quadrupole moment Q (Stone, IAEA, INDC(NDS)-0833, 2021). A site's number counts its element's sites in the structure's order.", "Spin–orbit coupling is left out, which can move the gradients at and beside Pt. In our tests it moved some heavy elements' by next to nothing, and Bi's in Bi₂Se₃ by over half.", "At La1, La2, La3 and Ge, a coarser mesh of k-points may change the gradient by up to a quarter, or by 0.04 × 10²¹ V/m² where it is small.", "We haven't compared a gradient at Pt with measurement, so the known error doesn't cover it."], "caution": "Some of these results are doubtful; see the notes after them.", "values": {"sites": {"La1": {"Vzz_1e21_V_per_m2": 24.9, "asymmetry": 0.35, "isotope": "139La", "quadrupole_coupling_size_MHz": 124, "highest_NQR_line_MHz": 26.2}, "La2": {"Vzz_1e21_V_per_m2": 7.88, "asymmetry": 0.66, "isotope": "139La", "quadrupole_coupling_size_MHz": 39.3, "highest_NQR_line_MHz": 8.03}, "La3": {"Vzz_1e21_V_per_m2": 5.07, "asymmetry": 0.57, "isotope": "139La", "quadrupole_coupling_size_MHz": 25.2, "highest_NQR_line_MHz": 5.22}, "Pt": {"Vzz_1e21_V_per_m2": -25.5, "asymmetry": 0.49, "Vzz_axis": "towards a neighbouring La"}, "Ge": {"Vzz_1e21_V_per_m2": -3.23, "asymmetry": 0.93, "isotope": "73Ge", "quadrupole_coupling_size_MHz": 15.3, "highest_NQR_line_MHz": 2.36}}}, "structure": {"cell": {"a": 8.123, "b": 12.706, "c": 4.611}, "sites": [["La", "2a", 0, 0, 0], ["La", "4g", 0.1633, 0.2844, 0], ["La", "4h", 0.187, 0.5683, 0.5], ["Pt", "2c", 0, 0.5, 0], ["Ge", "4h", 0.0619, 0.8298, 0.5]], "relaxed_in": "r²SCAN", "starting_structure": "a calculated one from the Alexandria database"}, "ground_state": {"method": "r²SCAN", "program": "dft", "energy_above_hull_meV_per_atom": 12, "magnetic_order": "none"}, "notes_on_the_results": {"notes": ["By Löwdin's projections in the DFT code, Pt's d orbitals hold 8.85 electrons, and dxy + dx²−y² − (dxz + dyz)/2 − dz² is +0.01, with z along the axis of Vzz. These counts move charge from anions to cations, so they compare only between sites with like neighbours, and to about 0.03 electron. A positive imbalance makes Vzz more positive, but uneven p orbitals, which aren't counted, often outweigh it.", "The gradient at Pt is what is left of large parts that cancel.", "Where the asymmetry is near 1, Vzz's sign and axis say little."]}, "run_times": {"this_property": ["r²SCAN single point with electric field gradients (16 atoms, 384 k-points): 98 s on 4 vCPUs (AMD EPYC).", "r²SCAN single point with electric field gradients on a coarser k-mesh as a check (16 atoms, 192 k-points): 2.3 min on 4 vCPUs (Intel Xeon).", "r²SCAN single point (16 atoms, 192 k-points): 29 s on 16 vCPUs (AMD EPYC).", "Together these used 23 vCPU-minutes."]}}